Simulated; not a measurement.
{"formula": "LaIn2", "space_group": "P6/mmm", "property": "relaxed structure and formation energy", "method": {"name": "r²SCAN", "program": "dft", "known_error": "On alloys and other crystals with few anions or none in our tests, it missed measured formation enthalpies by 0.05 eV per atom and volumes by 1.5% on average. Its competing phases and elements may have used any of our builds. Put on one zero, their energies agreed within 0.13 meV per atom in nine of ten, but about one magnetic run in fifty ended in another state."}, "notes": ["A learned potential took the relaxation's first steps, and DFT finished it. No distortion of lower symmetry was looked for, except any that an order of spins or orbitals brings, so the crystal may be unstable against one.", "The hull is built from a list of measured and predicted phases of these elements, in the same method. Most of those were relaxed by a learned potential and then loosely by DFT, which in a few left the potential's cell as it was.", "The states at the Fermi level are averaged over about 0.1 eV.", "The formation energy is relative to double hcp La and tetragonal In."], "structure": {"cell": {"a": 4.985, "c": 3.945}, "sites": [["La", "1a", 0, 0, 0], ["In", "2d", "1/3", "2/3", 0.5]], "relaxed_in": "r²SCAN", "before_relaxation": {"source": "a calculated one from the Alexandria database", "space_group": "P6/mmm", "cell": {"a": 5.061, "c": 3.827}, "sites": [["La", "1a", 0, 0, 0], ["In", "2d", "1/3", "2/3", 0.5]]}}, "values": {"formation_energy_eV_per_atom": -0.654, "energy_above_hull_meV_per_atom": 16, "cohesive_energy_eV_per_atom": 3.56, "band_gap_eV": 0.0, "states_at_fermi_level_per_eV_per_atom": 0.54, "unenhanced_sommerfeld_coefficient_mJ_per_K2_per_mol_of_atoms": 1.27, "density_g_per_cm3": 7.21, "volume_Å3_per_atom": 28.3, "magnetic_order": "none", "dimensions_of_bonding": 3, "is_polar": false, "nearest_neighbours_Å": {"In–In": 2.88, "La–In": 3.49}, "neighbours": {"La": "12 In at 3.49 Å and 2 La at 3.95 Å", "In": "3 In at 2.88 Å and 6 La at 3.49 Å"}, "lowest_mixture_of_other_formulas": [{"formula": "La3In5", "space_group": "Cmcm", "share_of_atoms": 0.667, "formation_energy_eV_per_atom": -0.686, "structure_is_by_analogy": true}, {"formula": "LaIn3", "space_group": "P6_3/mmc", "share_of_atoms": 0.333, "formation_energy_eV_per_atom": -0.598, "structure_is_by_analogy": true}], "energy_above_that_mixture_meV_per_atom": 3}, "notes_on_the_results": {"notes": ["The crystal lies 16 meV per atom above another structure of this formula, one from the Materials Project in space group Imma. That structure has a formation energy of −0.670 eV per atom and 28.4 Å³ per atom, and is listed with 6 atoms in its primitive cell. On its own mesh of k-points, that structure's gap is zero in r²SCAN. The Materials Project or the COD lists a sample in that space group.", "The relaxed crystal is itself among the listed phases, one built by analogy with a form of LaGa₂.", "No lower state came from starting with parallel or opposed spins. The first, coarse run had moments, which died in the relaxation."]}, "run_times": {"relaxation_and_ground_state": ["The learned potential PET-MAD, first guess at the structure, which DFT may not use (3 atoms): 16 s on 4 vCPUs (AMD EPYC).", "r²SCAN single point, 11 runs: from 5 s (3 atoms, 441 k-points, light settings) to 13 s (6 atoms, 216 k-points, spin-polarised, light settings) on 4 vCPUs (AMD EPYC), summing to 84 s.", "r²SCAN relaxation, 2 runs (3 atoms, 640 k-points, spin-polarised, 4 steps): 15 s each on 4 vCPUs (AMD EPYC).", "r²SCAN relaxation (3 atoms, 3,332 k-points, 5 steps): 9 s on 16 vCPUs (AMD EPYC).", "r²SCAN single point with band energies (3 atoms, 640 k-points, bands at 213 k-points): 8 s on 4 vCPUs (AMD EPYC).", "Together these used 12 vCPU-minutes."]}}